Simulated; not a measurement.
{"formula": "Lu4Zr3O12", "space_group": "P1", "property": "Seebeck coefficient against doping and temperature", "of": {"carriers": "holes"}, "method": {"name": "Boltzmann equation at a constant relaxation time, on r²SCAN's bands with spin–orbit coupling", "program": "The DFT code and BoltzTraP2 26.3.1", "known_error": "In our only tests with gaps over 1 eV in r²SCAN, on three oxides and TiCoSb, whose gaps reach 2.2 eV, it fell short of all 14 measured coefficients, typically by a third."}, "notes": ["r²SCAN puts lutetium's filled 4f level too high, which may make the holes too heavy. In our tests on 66 wide-gap oxides of Lu, their conductivity mass in r²SCAN was typically 1.5 times that on HSE06's bands, and in 20 it was over twice that.", "BoltzTraP2 interpolated the bands from 119 k-points that symmetry leaves distinct, and misses further points near the edges by about 3 meV.", "Each mass is that of one parabolic band with as many holes and the same conductivity or Seebeck coefficient.", "The values without an axis are for grains of all orientations side by side. In so low a symmetry the axes are the conductivity's principal ones, which are found anew at each doping and temperature.", "While one sign of carrier conducts, the coefficient depends on how the relaxation time changes with energy, and not on its length. The second set of values has scattering in proportion to the density of states, which in doped crystals missed measurements by more, nearly always falling short, and sometimes had the wrong sign.", "Doping only moves the Fermi level in the static crystal's bands, which is crude at 10²¹ per cm³. Phonon drag and polarons are left out, and whether the crystal can be so doped or so heated isn't calculated.", "The remaining notes are on the crystal's structure and ground state.", "The gap in r²SCAN is typically 20 to 30% too narrow, by our tests."], "caution": "Some of these results are doubtful; see the notes after them.", "values": {"net_doping_per_cm3": [1e+18, 1e+19, 1e+20, 1e+21], "seebeck_coefficient_microvolt_per_K": {"300 K": [771, 572, 374, 174], "600 K": [823, 624, 426, 227], "900 K": [861, 663, 464, 267]}, "seebeck_coefficient_with_scattering_by_density_of_states_microvolt_per_K": {"300 K": [742, 543, 346, 158], "600 K": [812, 613, 415, 218], "900 K": [849, 651, 452, 254]}, "seebeck_coefficient_by_axis_microvolt_per_K": {"best conducting": {"300 K": [771, 572, 374, 177], "600 K": [821, 622, 424, 225], "900 K": [855, 656, 458, 260]}, "second": {"300 K": [772, 573, 374, 171], "600 K": [817, 618, 420, 220], "900 K": [852, 653, 455, 257]}, "third": {"300 K": [768, 570, 371, 173], "600 K": [838, 640, 442, 246], "900 K": [887, 689, 491, 294]}}, "conductivity_over_relaxation_time_1e18_per_ohm_m_s": {"300 K": [0.002, 0.02, 0.2, 1.8], "600 K": [0.0012, 0.012, 0.12, 1.1], "900 K": [0.00087, 0.0087, 0.086, 0.82]}, "conductivity_over_relaxation_time_by_axis_1e18_per_ohm_m_s": {"best conducting": {"300 K": [0.0025, 0.025, 0.25, 2.2], "600 K": [0.0015, 0.015, 0.15, 1.4], "900 K": [0.0011, 0.011, 0.11, 1.0]}, "second": {"300 K": [0.0023, 0.023, 0.23, 2.0], "600 K": [0.0013, 0.013, 0.13, 1.2], "900 K": [0.00094, 0.0094, 0.093, 0.88]}, "third": {"300 K": [0.0012, 0.012, 0.12, 1.0], "600 K": [0.00073, 0.0073, 0.073, 0.68], "900 K": [0.00059, 0.0059, 0.059, 0.57]}}, "fermi_level_below_the_valence_band_top_eV": {"300 K": [-0.18, -0.12, -0.06, 0.0], "600 K": [-0.42, -0.3, -0.18, -0.05], "900 K": [-0.66, -0.49, -0.31, -0.12]}, "conductivity_mass_in_electron_masses": {"300 K": [14, 14, 14, 16], "600 K": [24, 24, 24, 26], "900 K": [32, 33, 33, 34]}, "seebeck_mass_in_electron_masses": {"300 K": [8.6, 8.6, 8.5, 7.6], "600 K": [6.4, 6.4, 6.4, 6.1], "900 K": [5.7, 5.7, 5.7, 5.6]}, "highest_power_factor_over_relaxation_time_1e10_W_per_m_K2_s": {"300 K": 5.4, "600 K": 5.7, "900 K": 5.8}, "doping_at_that_power_factor_per_cm3": {"300 K": 8e+20, "600 K": 1e+21, "900 K": 1e+21}, "seebeck_coefficient_at_that_power_factor_microvolt_per_K": {"300 K": 194, "600 K": 227, "900 K": 267}, "gap_of_these_bands_eV": 4.53}, "structure": {"cell": {"a": 6.299, "b": 6.316, "c": 6.323, "alpha": 99.11, "beta": 99.59, "gamma": 99.35}, "sites": [["Lu", "1a", 0, 0, 0], ["Lu", "1a", 0.0888, 0.5499, 0.2497], ["Lu", "1a", 0.5334, 0.2961, 0.1751], ["Lu", "1a", 0.7014, 0.8251, 0.469], ["Zr", "1a", 0.2505, 0.0791, 0.5487], ["Zr", "1a", 0.3924, 0.6916, 0.8607], ["Zr", "1a", 0.7807, 0.3843, 0.7216], ["O", "1a", 0.0733, 0.5954, 0.9026], ["O", "1a", 0.2138, 0.256, 0.2942], ["O", "1a", 0.3155, 0.7618, 0.544], ["O", "1a", 0.3358, 0.0069, 0.9359], ["O", "1a", 0.4482, 0.3698, 0.7642], ["O", "1a", 0.4697, 0.6304, 0.1752], ["O", "1a", 0.5707, 0.1211, 0.4586], ["O", "1a", 0.7136, 0.7542, 0.8036], ["O", "1a", 0.817, 0.5025, 0.442], ["O", "1a", 0.8163, 0.2733, 0.0268], ["O", "1a", 0.9744, 0.125, 0.6782], ["O", "1a", 0.9806, 0.8699, 0.2945]], "relaxed_in": "r²SCAN", "starting_structure": "a guess, made by putting other elements into another crystal's structure, and relaxing or resizing it with learned potentials"}, "ground_state": {"method": "r²SCAN", "program": "dft", "energy_above_hull_meV_per_atom": 0, "magnetic_order": "none"}, "notes_on_the_results": {"notes": ["The holes are so heavy that they may hop rather than move in bands, which the calculation assumes.", "The bands have a gap of 4.53 eV, against a gap of 4.68 eV without spin–orbit coupling.", "Within 0.3 eV of their top, the valence bands have maxima at a point near k = (0.12, 0.27, 0.37) (2 valleys, in one spin–orbit branch), at Γ (one valley, in one spin–orbit branch, 0.02 eV lower), at Γ (one valley, 0.09 eV lower), at Γ (one valley, 0.16 eV lower) and further off at other points. Here k is in the reciprocal axes of the conventional cell. Valleys with a barrier of under 15 meV between them count as one. Where the coupling parts the spins, a valley that is named for a point may lie beside it.", "The highest power factor is sought among the dopings of 10¹⁷ to 10²¹ per cm³ that give the coefficient the carriers' own sign, and leave the Fermi level within 0.5 eV of the gap. At 600 and 900 K it is still rising at one of those limits."]}, "run_times": {"this_property": ["r²SCAN+SOC single point with band energies, 2 runs (19 atoms, 48 k-points): 66 s (bands at 68 k-points) and 87 s (bands at 91 k-points) on 16 vCPUs (AMD EPYC).", "BoltzTraP2, band interpolation and Boltzmann transport (19 atoms, 60 bands, 119 irreducible k-points): 13 s on 4 vCPUs (AMD EPYC).", "BoltzTraP2, band interpolation and search for valleys (19 atoms, 60 bands, 119 irreducible k-points): 3 s on 4 vCPUs (AMD EPYC).", "Together these used 42 vCPU-minutes."]}}